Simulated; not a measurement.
{"film": "amorphous In₂O₃", "defect": "one added H", "method": "Plane-wave PAW DFT in VASP 6.6.1, with the potentials In_d, Ga_d_GW, Zn, O and H, at 450 eV, in a periodic amorphous cell of about 72 metal atoms, made self-consistent at the one k-point (¼, ¼, ¼). Each run begins with a rough one in PBEsol, which in a charged cell gives a BRMIX warning, as it starts from neutral atoms. Every run is a single point at a structure that r²SCAN relaxed in our DFT code, in a cell that a learned potential had quenched. A defect's structure is a minimum from a search about one site. It needn't be the lowest there, nor its charge the stable one. The cell has one defect for about 100 O, and a uniform background cancels any charge. Its O are matched to the perfect film's by the least movement, which also names any vacant site, and a distance from the defect is from the nearest of that site and its H. r²SCAN and LAK are meta-GGAs, and HSE06 is a screened hybrid. A quadrupole coupling, as NMR sees it, is C_Q = eQV_zz/h, where V_zz is the largest principal value in size of the electric field gradient at the nucleus, with the atoms at rest and no spin. η is that tensor's asymmetry, from 0 to 1, and near 1 the sign of C_Q means little. Q is 2.85783 for ²H, −25.58 for ¹⁷O, 772 for ¹¹⁵In, 107 for ⁷¹Ga and 122 for ⁶⁷Zn, in mb (Pyykkö, Mol. Phys. 116, 1328, 2018), the last good to 8%. The cores are frozen, so their polarisation is left out. The atoms described are any H, any hydroxyl's O, the nearest metal to any H on metal and, where electrons are trapped, the nearby metal or pair of metals whose spheres gain most s electrons in r²SCAN. Beside an H, those must also match the metals that hold the electrons in our DFT code. If that leaves no O or no metal, the most changed one is added, which is that within 4 Å whose 1s level the defect moves most, up or down. In, Ga and Zn count as bonded to O within 2.65, 2.35 and 2.5 Å, and to H within 2.45, 2.2 and 2.25, and H to O within 1.3.", "film's_making": "The film is modelled by 7 cubic, periodic and stoichiometric cells of 180 atoms, with no surface and no hydrogen of their own. A learned potential cooled each from a melt, at 30 K/ps from 1,900 to 700 K, at no pressure. Most compositions were cooled more slowly, but those like this one then tend to crystallise. 5 more of this film's cells were dropped for beginning to crystallise. r²SCAN relaxed the cells to zero pressure, though a cube keeps a shear stress of about 1 GPa, and aged them: it put a vacancy (neutral, and +2) or a proton at each O, or a hydride beside each metal atom, relaxed, undid that and relaxed again, and kept any form that was over 0.04 eV lower with no O–O or metal–metal bond. A wider search can still find lower ones. A sputtered or ALD film isn't made so, and its structure may differ.", "known_errors": "Against PySCF's r²SCAN with all electrons in 11 small molecules, the gradients at In, Ga and Zn were on average 10 to 12% too small with the usual potentials, and 2 to 4% with semicore ones, which free the next s and p shells. With either they were about 4% too small at O, and 3% too large at H. In four cells of amorphous InGaZnO₄, semicore potentials raised In's by 10%, Ga's by 9% and Zn's by 4%. No value here is corrected for that. In five defects' cells with the usual potentials, a cutoff of 600 eV or four k-points moved an element's in r²SCAN by under 1% on average. No larger cell was tried, and no second code has repeated a film.", "lab_check": "Against seven measured couplings of Zn, Ga and O in crystalline oxides and hydroxides, r²SCAN's median miss was 20%, which misses our bar of 15%, LAK's 20% and HSE06's 18%. r²SCAN's were 20 to 26% too small at three Ga, 43% at the one Zn, and up to 17% too large at three O. With semicore potentials, which we tried afterwards, its median miss was 18%. We found none at In or H, or in a film.", "series": "Quadrupole couplings: added H atoms in amorphous In₂O₃", "cell": {"name": "cell 2, site 152, from a later search", "atoms_with_no_defect": "In72 O108", "side_Å": 13.55, "film's_density_g/cm³": 6.77}, "charge": "−1", "hydrogen_is": "a hydroxyl", "atoms_within_4_Å_of_the_defect_or_described_below,_by_their_numbers_in_this_cell,_xyz_in_Å": "H 180: 0.00 0.00 0.00; O 115: -0.45 -0.84 0.21; O 82: -0.49 1.60 -0.54; O 158: 1.80 0.58 1.10; In 18: -2.21 0.39 -0.79; In 11: 1.45 -1.71 1.24; In 56: 0.27 2.30 1.25; O 152: -0.85 -0.32 -2.56; In 43: -1.61 -0.70 2.29; In 3: -0.28 -2.24 -1.83; In 42: 0.46 1.55 -2.44; O 125: 1.59 -2.48 -0.97; O 138: -1.49 1.42 2.38; In 30: 2.83 1.25 -0.75; O 83: -0.38 -2.36 2.34; O 124: -3.27 -0.72 0.92; O 151: -1.88 -3.10 -0.81; O 120: -3.37 2.09 -0.26", "about_this_form": ["In r²SCAN this form's highest filled level lies over the conduction edge or within 0.3 eV of it, so in a larger cell the band may take its electrons.", "Its H is bonded as at charge +1, and metals nearby trap the two further electrons. Except in Ga-rich films with no In, such forms nearly always lie over their site's form at +1 in HSE06, even with the Fermi level at the conduction edge.", "The film doesn't go back once this defect is undone, so its changes include a lasting rearrangement."], "nuclei": [{"nucleus": "²H of atom 180", "is": "a hydroxyl's H", "neighbours_(and_how_many_O_each_metal_has)": "nearest O at 0.983 and 1.76 Å; its O has In at 2.34 Å (6 O), In at 2.37 Å (6 O), In at 2.38 Å (5 O), In at 2.48 Å (6 O)", "C_Q_MHz": {"r²SCAN": 0.234, "LAK": 0.232, "HSE06": 0.236}, "η": {"r²SCAN": 0.01, "LAK": 0.01, "HSE06": 0.01}}, {"nucleus": "¹⁷O of atom 115", "is": "a hydroxyl's O", "neighbours_(and_how_many_O_each_metal_has)": "In at 2.34 Å (6 O), In at 2.37 Å (6 O), In at 2.38 Å (5 O), In at 2.48 Å (6 O); H at 0.983 Å", "from_the_defect_Å": 0.98, "in_the_perfect_film": "In at 2.03 Å (4 O), In at 2.09 Å (5 O), In at 2.10 Å (5 O)", "moved_from_there_Å": 3.67, "in_the_perfect_film_in_r²SCAN": {"C_Q_MHz": 6.0, "η": 0.27}, "C_Q_MHz": {"r²SCAN": -3.69, "LAK": -4.11, "HSE06": -3.61}, "η": {"r²SCAN": 0.42, "LAK": 0.36, "HSE06": 0.46}}, {"nucleus": "¹¹⁵In of atom 30", "is": "a metal with a share of the trapped electrons", "neighbours": "O at 2.08, 2.22 and 2.26 Å; nearest metal In at 2.93 Å", "from_the_defect_Å": 3.18, "in_the_perfect_film": "O at 2.03, 2.05, 2.07 and 2.08 Å; nearest metal In at 3.24 Å", "moved_from_there_Å": 0.4, "s_electrons_gained_in_r²SCAN": 0.17, "in_the_perfect_film_in_r²SCAN": {"C_Q_MHz": 295, "η": 0.32}, "C_Q_MHz": {"r²SCAN": -440, "LAK": -447, "HSE06": -467}, "η": {"r²SCAN": 0.77, "LAK": 0.72, "HSE06": 0.74}}, {"nucleus": "¹¹⁵In of atom 42", "is": "a metal with a share of the trapped electrons", "neighbours": "O at 2.06, 2.13, 2.19 and 2.29 Å; nearest metal In at 2.93 Å", "from_the_defect_Å": 2.93, "in_the_perfect_film": "O at 2.08, 2.10, 2.14, 2.15 and 2.18 Å; nearest metal In at 3.24 Å", "moved_from_there_Å": 0.5, "s_electrons_gained_in_r²SCAN": 0.06, "in_the_perfect_film_in_r²SCAN": {"C_Q_MHz": 267, "η": 0.35}, "C_Q_MHz": {"r²SCAN": 359, "LAK": 362, "HSE06": 380}, "η": {"r²SCAN": 0.65, "LAK": 0.6, "HSE06": 0.65}}], "other_atoms_within_4_Å": {"columns": "the atom (and its neighbours), its distance from the defect in Å, C_Q in MHz in the perfect film in r²SCAN, the same here in r²SCAN, LAK and HSE06, and η here in r²SCAN", "rows": ["O 82 (In3) 1.76 6.03 5.21 4.85 5.39 0.17", "O 158 (In4, was In3) 2.19 4.46 -3.11 -3.08 -3.33 0.69", "In 18 (6 O, was 5 O) 2.38 -388 295 293 309 0.83", "In 11 (6 O, was 5 O) 2.57 158 -140 -136 -147 0.10", "In 56 (6 O) 2.63 -238 -320 -319 -338 0.53", "O 152 (In4) 2.72 3.00 2.71 2.58 2.89 0.69", "In 43 (5 O, was 4 O) 2.89 192 -228 -225 -241 0.55", "In 3 (6 O) 2.90 218 276 274 289 0.31", "O 125 (In4) 3.10 1.51 1.58 -1.48 1.73 0.93", "O 138 (In4) 3.15 -2.62 -2.43 -2.33 -2.58 0.53", "O 83 (In3) 3.34 4.96 4.19 3.88 4.48 0.52", "O 124 (In4) 3.48 2.70 2.51 2.32 2.68 0.43", "O 151 (In3) 3.71 4.96 5.33 4.92 5.62 0.60", "O 120 (In4) 3.97 1.28 -1.57 -1.54 -1.60 0.96"]}, "run_times": ["r²SCAN ground state, with core levels and field gradients, in VASP, 2 runs (180 to 181 atoms): 587 to 603 s each on 16 vCPUs (AMD EPYC, Intel Xeon).", "LAK ground state, with core levels and field gradients, in VASP (181 atoms): 574 s on 16 vCPUs (AMD EPYC).", "HSE06 ground state, with core levels and field gradients, in VASP (181 atoms): 2,454 s on 16 vCPUs (Intel Xeon)."]}